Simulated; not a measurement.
{"material": "amorphous B₀.₉Si₀.₁O₀.₃₄N₀.₈ on 4H-SiC", "family": "amorphous insulators on GaN and silicon carbide", "design": {"channel": "4H-SiC", "host": "B", "guest": "Si", "share": 0.1, "nitrogen": 0.7}, "what": "band alignment of amorphous B₀.₉Si₀.₁O₀.₃₄N₀.₈ on 4H-SiC(0001)", "method": "The line-up is the mean of 10 stacks in r²SCAN, and the insulator's edges are the median of 5 vibrating cells in dielectric-dependent PBE0. All were quenched with the learned potential PET-MAD. The channel's edges are HSE06's, with spin–orbit coupling. The code is our DFT code, but for the channel's lattice and spin–orbit shift and the permittivity, which are VASP's. The interfaces are abrupt, with no interlayer. A stack has a gap if r²SCAN gives it over 0.3 eV at its one k-point. The others are averaged in, and the barriers are unsound if they are the majority. The optical permittivity is from r²SCAN in VASP.", "check_against_measurements": {"summary": "Barriers for holes were compared with 18 photoemission values from three groups, mostly of simple oxides on GaN. A change of insulator within one group's values was 0.63 eV off, against 1.03 eV for predicting no change, but among the metal oxides alone it was hardly better than predicting no change. Barriers for electrons failed the same check (1.6 eV off, no better than no change), and oxynitrides, the interface's own dipole and the other properties are unchecked.", "properties": {"barrier for holes": {"bar": "missed, with an error in a change of 0.63 eV, where 0.5 was allowed and predicting no change gives 1.03", "least_change_taken_as_resolved": "0.65 eV"}}, "failed": {"barrier for electrons": "an error in a change of 1.63 eV, against a bar of 0.50 and 1.60 for predicting no change"}}, "known_limit": "Against 12 measured cases on GaN and SiC, ten of this method's conduction edges were within about 0.8 eV, as often high as low. MgO's was about 3 eV too low, and that of an oxide of Al and Ti 1.5 eV too high. So a change in the barrier for electrons between insulators was no better than predicting none.", "caveats": ["By our own rule, a cell is partly crystallised if its cations' strongest Bragg peak is over half a perfect crystal's. Glassy ones have 0.15 to 0.4 of it, and some lie between.", "The hybrid's gaps of these glasses can miss those of real films by about 2 eV either way. Silica's is 9.9 eV against a measured 8.9 (Afanas'ev and Stesmans, 2000), and MgO's barriers on GaN are 2.3 eV for holes and 0.1 for electrons, against a measured 1.2 and 2.8 (Supardan and colleagues, 2019)."], "percent_of_stacks_with_a_gap": 40.0, "channel_gap_ev": 3.137, "values": {"electron_barrier_ev": null, "hole_barrier_ev": null, "insulator_gap_ev": 6.214, "density_g_cm3": 1.848, "optical_permittivity": 2.858}, "standard_errors_of_sampling": {"electron_barrier_ev": 0.297, "hole_barrier_ev": 0.258, "insulator_gap_ev": 0.234, "density_g_cm3": 0.09, "optical_permittivity": 0.114}, "partly_crystallised_but_counted_with_the_rest": {"stacks": "0 of 10", "cells_of_the_glass": "0 of 5"}, "definitions": "The barrier for holes is the channel's valence edge less the insulator's, and that for electrons is the insulator's conduction edge less the channel's. By our own rule, the glass's valence edge passes over one filled level for every 20 anions, which in oxides usually puts it 0.2 to 0.7 eV under the highest, and with nitrogen can put it further. Its conduction edge passes over up to as many empty levels that are spread over fewer than ten atoms.", "notes_on_the_results": {"why_null": "Most of this design's stacks have no gap, so charge can cross their interfaces and pin the line-up. The mean barriers are left null, as are those of each stack with no gap."}, "run_times": ["r²SCAN and HSE06 on the channel's crystal in our DFT code (8 atoms): 8 s on 16 vCPUs (Intel Xeon).", "melt, quench and vibrations of the glass with PET-MAD, 6 runs (146 atoms): 2,178 to 2,902 s each on 4 vCPUs (AMD EPYC).", "r²SCAN relaxation of the glass in our DFT code, 5 runs (146 atoms): 243 to 672 s each on 16 vCPUs (Intel Xeon).", "levels of the glass in our DFT code, once with HSE06 and twice with dielectric-dependent PBE0, 5 runs (146 atoms): 299 to 509 s each on 16 vCPUs (Intel Xeon).", "r²SCAN relaxation of the glass in our DFT code, with no result: 959 s on 16 vCPUs (Intel Xeon).", "melt and quench of the insulator on the channel with PET-MAD, 10 runs (323 atoms): 762 to 2,171 s each on 16 vCPUs (AMD EPYC, Intel Xeon).", "r²SCAN relaxation of the stack in our DFT code, 10 runs (419 atoms): 166 to 948 s each on 16 vCPUs (Intel Xeon)."]}